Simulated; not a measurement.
{"formula": "MgGa2S4", "space_group": "C2/c", "property": "relaxed structure and ground state", "method": {"name": "r²SCAN", "program": "dft", "in_general": "The crystal is relaxed with density functional theory in a plane-wave PAW code, using r²SCAN, a meta-GGA functional, with spin. DFT starts from a learned potential's guess (PET-MAD or PET-OMat) where that lies near the starting structure, and from the starting structure too where the guess goes far. A few collinear magnetic orders are tried wherever a moment survives, and the relaxation keeps the starting symmetry unless such an order lowers it. All this is at 0 K, for perfectly ordered crystals, without zero-point energy, spin–orbit coupling, a Hubbard U or long-range dispersion forces."}, "structure": {"cell": {"a": 12.861, "b": 22.63, "c": 6.411, "beta": 108.52}, "sites": [["Mg", "4e", 0, 0.044, 0.25], ["Mg", "4e", 0, 0.2188, 0.25], ["Mg", "4e", 0, 0.8699, 0.25], ["Ga", "8f", 0.1859, 0.2996, 0.8546], ["Ga", "8f", 0.2107, 0.3748, 0.3838], ["Ga", "8f", 0.215, 0.4597, 0.8849], ["S", "8f", 0.1061, 0.0442, 0.9802], ["S", "8f", 0.1078, 0.1325, 0.4803], ["S", "8f", 0.117, 0.3025, 0.4894], ["S", "8f", 0.1281, 0.217, 0.9959], ["S", "8f", 0.13, 0.3821, 0.0029], ["S", "8f", 0.1384, 0.4594, 0.5022]], "relaxed_in": "r²SCAN", "starting_structure": "a calculated one from the Materials Project", "before_relaxation": {"space_group": "C2/c", "cell": {"a": 12.826, "b": 22.622, "c": 6.414, "beta": 108.61}, "sites": [["Mg", "4e", 0, 0.0444, 0.25], ["Mg", "4e", 0, 0.2186, 0.25], ["Mg", "4e", 0, 0.8706, 0.25], ["Ga", "8f", 0.1857, 0.2995, 0.855], ["Ga", "8f", 0.2096, 0.3751, 0.3837], ["Ga", "8f", 0.2137, 0.4597, 0.8844], ["S", "8f", 0.1067, 0.0437, 0.9813], ["S", "8f", 0.1083, 0.1322, 0.481], ["S", "8f", 0.1168, 0.3023, 0.4896], ["S", "8f", 0.1277, 0.2167, 0.9953], ["S", "8f", 0.1288, 0.3819, 0.0024], ["S", "8f", 0.1364, 0.4594, 0.5014]]}}, "values": {"volume_Å3_per_atom": 21.06, "density_g_per_cm3": 3.29, "formation_energy_eV_per_atom": -1.083, "cohesive_energy_eV_per_atom": 3.83, "band_gap_eV": 2.65, "least_direct_gap_eV": 2.65, "magnetic_order": "none"}, "notes_on_the_results": {"notes": ["Relaxed MgGa₂S₄: space group C2/c, 42 atoms in the primitive cell, 21.06 Å³ per atom, 3.29 g/cm³", "Neighbours: Mg1 has 6 S (2 at 2.52, 2 at 2.60 and 2 at 2.61 Å) [MgS₆ octahedron, angles 80 to 100°]. Mg2 and Mg3 have 6 S at 2.54 to 2.72 Å [MgS₆ octahedron, angles 81 to 96°]. Ga1, Ga2 and Ga3 have 4 S at 2.19 to 2.36 Å [GaS₄ tetrahedron, angles 97 to 119°]. S1 and S2 have 1 Ga at 2.19 to 2.22 Å and 3 Mg at 2.52 to 2.61 Å. S3 has 2 Ga at 2.23 and 2.26 Å (105° apart) and 1 Mg at 2.60 Å. S4 has 2 Ga at 2.30 and 2.31 Å (83° apart) and 2 Mg at 2.66 and 2.72 Å. S5 and S6 have 3 Ga at 2.31 to 2.36 Å. The shortest Ga–Ga distance is 3.04 Å and Mg–Mg 3.75 Å.", "Formation energy: −1.083 eV per atom, from hcp Mg (space group P6_3/mmc), α-Ga (space group Cmce) and orthorhombic S₈ (space group Fddd).", "Magnetism: no moments survive from a start with parallel spins.", "Band gap (r²SCAN): 2.65 eV, direct, at Γ."]}, "run_times": {"this_calculation": ["The learned potential PET-MAD, first guess at the structure, which DFT may not use (42 atoms): 14 s on 4 vCPUs (AMD EPYC).", "r²SCAN single point, 2 runs (42 atoms): 18 s (12 k-points, spin-polarised) and 18 s (45 k-points) on 16 vCPUs (AMD EPYC).", "r²SCAN relaxation (42 atoms, 12 k-points, 5 steps): 14 s on 16 vCPUs (AMD EPYC).", "r²SCAN single point with band energies, 2 runs (42 atoms, 12 k-points): 9 s (bands at 6 k-points) and 37 s (bands at 58 k-points) on 16 vCPUs (AMD EPYC).", "Together these used 27 vCPU-minutes."]}}